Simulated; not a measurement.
{"formula": "La2Fe3B5", "space_group": "C2", "property": "altermagnetism and spin splitting", "method": {"name": "r²SCAN", "program": "dft", "known_error": "Its classing of a given order agreed with a second analysis for all 137 antiferromagnets in our tests, so it is as sure as the calculated order and structure."}, "notes": ["The remaining notes are on the crystal's structure and ground state.", "r²SCAN puts the magnetic metals Cr, Fe and Co too low in energy beside many of their compounds, so one that has been made can seem unstable, most of all where that element is among its competing phases.", "r²SCAN can give a metal moments that are too large, or that the real one lacks, and can choose the wrong order."], "values": {"is_altermagnet": false, "largest_spin_moment_within_a_sphere_μB": 1.79}, "structure": {"cell": {"a": 10.584, "b": 3.877, "c": 7.754, "beta": 124.93}, "sites": [["La", "4c", 0.1734, 0, 0.7632], ["Fe", "2a", 0, 0.8012, 0], ["Fe", "4c", 0.1359, 0.5126, 0.4135], ["B", "2b", 0, 0.5089, 0.5], ["B", "4c", 0.0274, 0.2918, 0.1234], ["B", "4c", 0.1402, 0.0034, 0.3226]], "relaxed_in": "r²SCAN", "starting_structure": "a guess, made by putting other elements into a structure that a learned potential had relaxed, and scaling its cell"}, "ground_state": {"method": "r²SCAN", "program": "dft", "energy_above_hull_meV_per_atom": 112, "magnetic_order": "antiferromagnetic"}, "notes_on_the_results": {"notes": ["In the calculated order, spins are opposed in half of the Fe2–Fe2 pairs at 2.77 Å and in none of the Fe1–Fe2 pairs at 2.88 Å. An element's sites are numbered as they come in the structure. The real crystal's pattern can be another.", "It isn't an altermagnet, since a translation takes one spin's atoms to the other's, which makes the two spins' bands the same at every k-point. None of the orders that were searched is one."]}}